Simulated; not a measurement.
{"material": "amorphous Y₀.₈B₀.₂O₁.₅ on GaN", "family": "amorphous insulators on GaN and silicon carbide", "design": {"channel": "GaN", "host": "Y", "guest": "B", "share": 0.2, "nitrogen": 0}, "what": "one periodic stack of amorphous Y₀.₈B₀.₂O₁.₅ and GaN(0001), with two interfaces", "formula": "Ga120Y35B9H18N120O75", "method": "Quenched from the melt with the learned potential PET-MAD, and partly relaxed in r²SCAN with the channel's inner planes held. The barriers use this stack's line-up, HSE06 edges for the channel, and dielectric-dependent PBE0 edges for the vibrating glass. The channel is two mirrored halves, whose backs are capped with hydrogen and face each other across a gap.", "check_against_measurements": {"summary": "Barriers for holes were compared with 18 photoemission values from three groups, mostly of simple oxides on GaN. A change of insulator within one group's values was 0.63 eV off, against 1.03 eV for predicting no change, but among the metal oxides alone it was hardly better than predicting no change. Barriers for electrons failed the same check (1.6 eV off, no better than no change), and oxynitrides, the interface's own dipole and the other properties are unchecked.", "properties": {"barrier for holes": {"bar": "missed, with an error in a change of 0.63 eV, where 0.5 was allowed and predicting no change gives 1.03", "least_change_taken_as_resolved": "0.65 eV"}}, "failed": {"barrier for electrons": "an error in a change of 1.63 eV, against a bar of 0.50 and 1.60 for predicting no change"}}, "known_limit": "Against 12 measured cases on GaN and SiC, ten of this method's conduction edges were within about 0.8 eV, as often high as low. MgO's was about 3 eV too low, and that of an oxide of Al and Ti 1.5 eV too high. So a change in the barrier for electrons between insulators was no better than predicting none.", "caveats": ["By our own rule, a cell is partly crystallised if its cations' strongest Bragg peak is over half a perfect crystal's. Glassy ones have 0.15 to 0.4 of it, and some lie between.", "The hybrid's gaps of these glasses can miss those of real films by about 2 eV either way. Silica's is 9.9 eV against a measured 8.9 (Afanas'ev and Stesmans, 2000), and MgO's barriers on GaN are 2.3 eV for holes and 0.1 for electrons, against a measured 1.2 and 2.8 (Supardan and colleagues, 2019)."], "quench_ps": 13.8, "partly_crystallised": false, "strongest_bragg_peak_of_the_cations": 0.361, "barriers_ev": {"electrons": 2.443, "holes": 0.502}, "r2scan_gap_at_one_k_point_ev": 2.039, "largest_force_left_ev_angstrom": 0.621, "structure_from_learned_potential": {"lattice_angstrom": [[9.567, 5.524, 0.0], [-9.567, 5.524, 0.0], [0.0, 0.0, 46.523]], "sites_fractional": [["Ga", 0.995, 0.4944, 0.6036], ["Ga", 0.1614, 0.8341, 0.6068], ["Ga", 0.9906, 0.9933, 0.6057], ["Ga", 0.1624, 0.3297, 0.6066], ["Ga", 0.3234, 0.6643, 0.6053], ["Ga", 0.333, 0.1702, 0.6006], ["Ga", 0.495, 0.4969, 0.5998], ["Ga", 0.6602, 0.8335, 0.6052], ["Ga", 0.4956, 0.9983, 0.5954], ["Ga", 0.6654, 0.3372, 0.6024], ["Ga", 0.8308, 0.6607, 0.5996], ["Ga", 0.8346, 0.1694, 0.6025], ["N", 0.1593, 0.667, 0.5908], ["N", 0.3283, 0.999, 0.5895], ["N", 0.1602, 0.162, 0.5907], ["N", 0.3265, 0.4993, 0.59], ["N", 0.492, 0.8291, 0.5896], ["N", 0.4999, 0.333, 0.587], ["N", 0.663, 0.6676, 0.5893], ["N", 0.8265, 0.9987, 0.5899], ["N", 0.6637, 0.1671, 0.5899], ["N", 0.8328, 0.4952, 0.5874], ["N", 0.9978, 0.8324, 0.5898], ["N", 0.0016, 0.333, 0.589], ["Ga", 0.1654, 0.6668, 0.5484], ["Ga", 0.3303, 0.9992, 0.5466], ["Ga", 0.1643, 0.1664, 0.5481], ["Ga", 0.3308, 0.4994, 0.5479], ["Ga", 0.4991, 0.8302, 0.5469], ["Ga", 0.5005, 0.3335, 0.546], ["Ga", 0.6662, 0.6673, 0.5472], ["Ga", 0.8328, 0.9995, 0.5479], ["Ga", 0.6685, 0.1687, 0.5466], ["Ga", 0.8342, 0.4993, 0.5464], ["Ga", 0.0009, 0.8344, 0.5478], ["Ga", 0.0015, 0.3341, 0.5475], ["N", 0.0, 0.5, 0.5335], ["N", 0.1667, 0.8333, 0.5335], ["N", 0.0, 0.0, 0.5335], ["N", 0.1667, 0.3333, 0.5335], ["N", 0.3333, 0.6667, 0.5335], ["N", 0.3333, 0.1667, 0.5335], ["N", 0.5, 0.5, 0.5335], ["N", 0.6667, 0.8333, 0.5335], ["N", 0.5, 0.0, 0.5335], ["N", 0.6667, 0.3333, 0.5335], ["N", 0.8333, 0.6667, 0.5335], ["N", 0.8333, 0.1667, 0.5335], ["Ga", 0.0, 0.5, 0.4914], ["Ga", 0.1667, 0.8333, 0.4914], ["Ga", 0.0, 0.0, 0.4914], ["Ga", 0.1667, 0.3333, 0.4914], ["Ga", 0.3333, 0.6667, 0.4914], ["Ga", 0.3333, 0.1667, 0.4914], ["Ga", 0.5, 0.5, 0.4914], ["Ga", 0.6667, 0.8333, 0.4914], ["Ga", 0.5, 0.0, 0.4914], ["Ga", 0.6667, 0.3333, 0.4914], ["Ga", 0.8333, 0.6667, 0.4914], ["Ga", 0.8333, 0.1667, 0.4914], ["N", 0.1667, 0.6667, 0.4777], ["N", 0.3333, 1.0, 0.4777], ["N", 0.1667, 0.1667, 0.4777], ["N", 0.3333, 0.5, 0.4777], ["N", 0.5, 0.8333, 0.4777], ["N", 0.5, 0.3333, 0.4777], ["N", 0.6667, 0.6667, 0.4777], ["N", 0.8333, 1.0, 0.4777], ["N", 0.6667, 0.1667, 0.4777], ["N", 0.8333, 0.5, 0.4777], ["N", 0.0, 0.8333, 0.4777], ["N", 1.0, 0.3333, 0.4777], ["Ga", 0.1667, 0.6667, 0.4356], ["Ga", 0.3333, 1.0, 0.4356], ["Ga", 0.1667, 0.1667, 0.4356], ["Ga", 0.3333, 0.5, 0.4356], ["Ga", 0.5, 0.8333, 0.4356], ["Ga", 0.5, 0.3333, 0.4356], ["Ga", 0.6667, 0.6667, 0.4356], ["Ga", 0.8333, 1.0, 0.4356], ["Ga", 0.6667, 0.1667, 0.4356], ["Ga", 0.8333, 0.5, 0.4356], ["Ga", 0.0, 0.8333, 0.4356], ["Ga", 1.0, 0.3333, 0.4356], ["N", 0.0, 0.5, 0.4219], ["N", 0.1667, 0.8333, 0.4219], ["N", 0.0, 0.0, 0.4219], ["N", 0.1667, 0.3333, 0.4219], ["N", 0.3333, 0.6667, 0.4219], ["N", 0.3333, 0.1667, 0.4219], ["N", 0.5, 0.5, 0.4219], ["N", 0.6667, 0.8333, 0.4219], ["N", 0.5, 0.0, 0.4219], ["N", 0.6667, 0.3333, 0.4219], ["N", 0.8333, 0.6667, 0.4219], ["N", 0.8333, 0.1667, 0.4219], ["Ga", 0.0, 0.5, 0.3798], ["Ga", 0.1667, 0.8333, 0.3798], ["Ga", 0.0, 0.0, 0.3798], ["Ga", 0.1667, 0.3333, 0.3798], ["Ga", 0.3333, 0.6667, 0.3798], ["Ga", 0.3333, 0.1667, 0.3798], ["Ga", 0.5, 0.5, 0.3798], ["Ga", 0.6667, 0.8333, 0.3798], ["Ga", 0.5, 0.0, 0.3798], ["Ga", 0.6667, 0.3333, 0.3798], ["Ga", 0.8333, 0.6667, 0.3798], ["Ga", 0.8333, 0.1667, 0.3798], ["N", 0.1667, 0.6667, 0.366], ["N", 0.3333, 1.0, 0.366], ["N", 0.1667, 0.1667, 0.366], ["N", 0.3333, 0.5, 0.366], ["N", 0.5, 0.8333, 0.366], ["N", 0.5, 0.3333, 0.366], ["N", 0.6667, 0.6667, 0.366], ["N", 0.8333, 1.0, 0.366], ["N", 0.6667, 0.1667, 0.366], ["N", 0.8333, 0.5, 0.366], ["N", 0.0, 0.8333, 0.366], ["N", 1.0, 0.3333, 0.366], ["H", 0.3333, 1.0, 0.3441], ["H", 0.1667, 0.1667, 0.3441], ["H", 0.3333, 0.5, 0.3441], ["H", 0.5, 0.8333, 0.3441], ["H", 0.6667, 0.6667, 0.3441], ["H", 0.6667, 0.1667, 0.3441], ["H", 0.8333, 0.5, 0.3441], ["H", 0.0, 0.8333, 0.3441], ["H", 1.0, 0.3333, 0.3441], ["Ga", 0.9973, 0.5021, 0.9965], ["Ga", 0.1692, 0.8352, 0.9997], ["Ga", 0.0059, 0.0122, 0.0009], ["Ga", 0.1656, 0.3348, 0.0022], ["Ga", 0.3349, 0.6686, 0.9995], ["Ga", 0.3319, 0.1642, 0.9969], ["Ga", 0.4991, 0.4981, 0.0087], ["Ga", 0.6691, 0.8358, 0.0017], ["Ga", 0.5007, 0.0014, 0.9979], ["Ga", 0.6671, 0.3341, 0.9988], ["Ga", 0.8375, 0.6743, 0.0028], ["Ga", 0.8375, 0.1741, 0.9964], ["N", 0.1652, 0.6652, 0.0129], ["N", 0.3366, 0.0022, 0.0132], ["N", 0.1736, 0.1723, 0.0147], ["N", 0.3335, 0.5019, 0.0145], ["N", 0.5023, 0.8362, 0.0134], ["N", 0.4981, 0.3302, 0.0136], ["N", 0.6657, 0.6677, 0.0152], ["N", 0.8351, 0.0052, 0.013], ["N", 0.6685, 0.168, 0.0123], ["N", 0.8325, 0.5034, 0.0133], ["N", 0.0042, 0.8422, 0.0137], ["N", 0.9991, 0.3375, 0.0132], ["Ga", 0.1654, 0.6658, 0.055], ["Ga", 0.3342, 0.0004, 0.0551], ["Ga", 0.1685, 0.1673, 0.0561], ["Ga", 0.3313, 0.5004, 0.057], ["Ga", 0.4998, 0.8344, 0.0555], ["Ga", 0.4995, 0.3297, 0.0563], ["Ga", 0.6681, 0.6684, 0.0575], ["Ga", 0.8344, 0.0022, 0.0555], ["Ga", 0.6672, 0.1661, 0.0547], ["Ga", 0.8337, 0.4995, 0.0554], ["Ga", 0.002, 0.8356, 0.056], ["Ga", 0.9985, 0.3338, 0.0552], ["N", 0.0, 0.5, 0.0696], ["N", 0.1667, 0.8333, 0.0696], ["N", 0.0, 0.0, 0.0696], ["N", 0.1667, 0.3333, 0.0696], ["N", 0.3333, 0.6667, 0.0696], ["N", 0.3333, 0.1667, 0.0696], ["N", 0.5, 0.5, 0.0696], ["N", 0.6667, 0.8333, 0.0696], ["N", 0.5, 0.0, 0.0696], ["N", 0.6667, 0.3333, 0.0696], ["N", 0.8333, 0.6667, 0.0696], ["N", 0.8333, 0.1667, 0.0696], ["Ga", 0.0, 0.5, 0.1117], ["Ga", 0.1667, 0.8333, 0.1117], ["Ga", 0.0, 0.0, 0.1117], ["Ga", 0.1667, 0.3333, 0.1117], ["Ga", 0.3333, 0.6667, 0.1117], ["Ga", 0.3333, 0.1667, 0.1117], ["Ga", 0.5, 0.5, 0.1117], ["Ga", 0.6667, 0.8333, 0.1117], ["Ga", 0.5, 0.0, 0.1117], ["Ga", 0.6667, 0.3333, 0.1117], ["Ga", 0.8333, 0.6667, 0.1117], ["Ga", 0.8333, 0.1667, 0.1117], ["N", 0.1667, 0.6667, 0.1254], ["N", 0.3333, 1.0, 0.1254], ["N", 0.1667, 0.1667, 0.1254], ["N", 0.3333, 0.5, 0.1254], ["N", 0.5, 0.8333, 0.1254], ["N", 0.5, 0.3333, 0.1254], ["N", 0.6667, 0.6667, 0.1254], ["N", 0.8333, 1.0, 0.1254], ["N", 0.6667, 0.1667, 0.1254], ["N", 0.8333, 0.5, 0.1254], ["N", 0.0, 0.8333, 0.1254], ["N", 1.0, 0.3333, 0.1254], ["Ga", 0.1667, 0.6667, 0.1675], ["Ga", 0.3333, 1.0, 0.1675], ["Ga", 0.1667, 0.1667, 0.1675], ["Ga", 0.3333, 0.5, 0.1675], ["Ga", 0.5, 0.8333, 0.1675], ["Ga", 0.5, 0.3333, 0.1675], ["Ga", 0.6667, 0.6667, 0.1675], ["Ga", 0.8333, 1.0, 0.1675], ["Ga", 0.6667, 0.1667, 0.1675], ["Ga", 0.8333, 0.5, 0.1675], ["Ga", 0.0, 0.8333, 0.1675], ["Ga", 1.0, 0.3333, 0.1675], ["N", 0.0, 0.5, 0.1812], ["N", 0.1667, 0.8333, 0.1812], ["N", 0.0, 0.0, 0.1812], ["N", 0.1667, 0.3333, 0.1812], ["N", 0.3333, 0.6667, 0.1812], ["N", 0.3333, 0.1667, 0.1812], ["N", 0.5, 0.5, 0.1812], ["N", 0.6667, 0.8333, 0.1812], ["N", 0.5, 0.0, 0.1812], ["N", 0.6667, 0.3333, 0.1812], ["N", 0.8333, 0.6667, 0.1812], ["N", 0.8333, 0.1667, 0.1812], ["Ga", 0.0, 0.5, 0.2233], ["Ga", 0.1667, 0.8333, 0.2233], ["Ga", 0.0, 0.0, 0.2233], ["Ga", 0.1667, 0.3333, 0.2233], ["Ga", 0.3333, 0.6667, 0.2233], ["Ga", 0.3333, 0.1667, 0.2233], ["Ga", 0.5, 0.5, 0.2233], ["Ga", 0.6667, 0.8333, 0.2233], ["Ga", 0.5, 0.0, 0.2233], ["Ga", 0.6667, 0.3333, 0.2233], ["Ga", 0.8333, 0.6667, 0.2233], ["Ga", 0.8333, 0.1667, 0.2233], ["N", 0.1667, 0.6667, 0.2371], ["N", 0.3333, 1.0, 0.2371], ["N", 0.1667, 0.1667, 0.2371], ["N", 0.3333, 0.5, 0.2371], ["N", 0.5, 0.8333, 0.2371], ["N", 0.5, 0.3333, 0.2371], ["N", 0.6667, 0.6667, 0.2371], ["N", 0.8333, 1.0, 0.2371], ["N", 0.6667, 0.1667, 0.2371], ["N", 0.8333, 0.5, 0.2371], ["N", 0.0, 0.8333, 0.2371], ["N", 1.0, 0.3333, 0.2371], ["H", 0.3333, 1.0, 0.259], ["H", 0.1667, 0.1667, 0.259], ["H", 0.3333, 0.5, 0.259], ["H", 0.5, 0.8333, 0.259], ["H", 0.6667, 0.6667, 0.259], ["H", 0.6667, 0.1667, 0.259], ["H", 0.8333, 0.5, 0.259], ["H", 0.0, 0.8333, 0.259], ["H", 1.0, 0.3333, 0.259], ["O", 0.3938, 0.3315, 0.6815], ["Y", 0.39, 0.6241, 0.7417], ["Y", 0.7882, 0.5144, 0.9339], ["O", 0.5063, 0.6846, 0.6977], ["O", 0.2167, 0.1494, 0.7768], ["O", 0.4891, 0.0527, 0.7862], ["O", 0.8689, 0.9049, 0.7681], ["O", 0.0608, 0.9926, 0.8852], ["O", 0.1432, 0.6299, 0.813], ["O", 0.1393, 0.0777, 0.6977], ["O", 0.2945, 0.7543, 0.7623], ["Y", 0.1716, 0.2464, 0.8689], ["O", 0.6859, 0.8166, 0.9612], ["Y", 0.0756, 0.3953, 0.8003], ["O", 0.9945, 0.5972, 0.7157], ["O", 0.0538, 0.1113, 0.8303], ["O", 0.1603, 0.3284, 0.9623], ["O", 0.8064, 0.9439, 0.6957], ["O", 0.0236, 0.1972, 0.7232], ["Y", 0.2482, 0.5981, 0.8608], ["Y", 0.5789, 0.8938, 0.6891], ["O", 0.7821, 0.5742, 0.7361], ["O", 0.8243, 0.7029, 0.9635], ["O", 0.9774, 0.4669, 0.6438], ["B", 0.0051, 0.6389, 0.8955], ["Y", 0.3508, 0.8352, 0.8078], ["O", 0.1816, 0.8587, 0.6457], ["Y", 0.536, 0.4329, 0.8614], ["O", 0.3027, 0.9816, 0.9084], ["Y", 0.9749, 0.9363, 0.7276], ["O", 0.3234, 0.1498, 0.9578], ["O", 0.9437, 0.2504, 0.8836], ["O", 0.9204, 0.4934, 0.8989], ["Y", 0.1609, 0.6883, 0.6759], ["O", 0.6133, 0.6299, 0.8267], ["O", 0.9145, 0.315, 0.6848], ["B", 0.7256, 0.4988, 0.6528], ["Y", 0.4957, 0.1723, 0.9288], ["O", 0.6713, 0.8785, 0.8205], ["O", 0.3425, 0.8844, 0.6945], ["O", 0.1937, 0.4281, 0.7587], ["O", 0.6182, 0.3632, 0.9003], ["O", 0.3547, 0.858, 0.8565], ["O", 0.9075, 0.3748, 0.8306], ["B", 0.8912, 0.6352, 0.7166], ["O", 0.9631, 0.4875, 0.9578], ["O", 0.721, 0.4392, 0.8434], ["O", 0.8393, 0.153, 0.792], ["O", 0.5872, 0.3652, 0.7864], ["Y", 0.9351, 0.6023, 0.834], ["O", 0.0399, 0.069, 0.9616], ["B", 0.9116, 0.3344, 0.6562], ["O", 0.0911, 0.6878, 0.8719], ["Y", 0.0199, 0.3699, 0.9253], ["Y", 0.2998, 0.7913, 0.9318], ["O", 0.6346, 0.8234, 0.644], ["O", 0.211, 0.5706, 0.9095], ["O", 0.4269, 0.1628, 0.7192], ["Y", 0.8584, 0.0993, 0.8375], ["O", 0.9642, 0.8326, 0.8473], ["O", 0.1706, 0.8353, 0.9607], ["Y", 0.3873, 0.968, 0.7414], ["Y", 0.2374, 0.2591, 0.7382], ["Y", 0.0161, 0.3903, 0.7273], ["O", 0.3609, 0.2225, 0.8499], ["Y", 0.0577, 0.6682, 0.7651], ["O", 0.2106, 0.5409, 0.7025], ["O", 0.3512, 0.6638, 0.961], ["O", 0.6296, 0.1, 0.9018], ["O", 0.6759, 0.3688, 0.6414], ["O", 0.3769, 0.4652, 0.8841], ["O", 0.4448, 0.4508, 0.7379], ["O", 0.3027, 0.6588, 0.6446], ["O", 0.6889, 0.5204, 0.6792], ["O", 0.9182, 0.7511, 0.7005], ["Y", 0.1208, 0.9636, 0.9312], ["O", 0.663, 0.1232, 0.8418], ["Y", 0.9894, 0.1427, 0.675], ["Y", 0.2966, 0.0546, 0.6785], ["O", 0.1851, 0.4074, 0.8399], ["Y", 0.5629, 0.9231, 0.8666], ["B", 0.5812, 0.7345, 0.8263], ["O", 0.8441, 0.1739, 0.9567], ["Y", 0.4166, 0.5822, 0.9231], ["O", 0.9311, 0.427, 0.769], ["B", 0.4152, 0.3296, 0.6529], ["Y", 0.3878, 0.1788, 0.8028], ["Y", 0.6791, 0.5988, 0.7805], ["B", 0.1179, 0.202, 0.9485], ["O", 0.9524, 0.966, 0.644], ["O", 0.4675, 0.4561, 0.6388], ["O", 0.8252, 0.9277, 0.8707], ["Y", 0.2105, 0.9381, 0.8625], ["O", 0.16, 0.3199, 0.6462], ["Y", 0.3408, 0.5171, 0.6704], ["O", 0.9901, 0.7234, 0.9143], ["O", 0.5041, 0.9922, 0.9575], ["O", 0.3723, 0.2008, 0.64], ["Y", 0.7802, 0.7728, 0.6675], ["B", 0.941, 0.9142, 0.8674], ["Y", 0.7631, 0.2968, 0.8727], ["O", 0.9085, 0.6858, 0.7943], ["O", 0.2323, 0.9472, 0.8156], ["Y", 0.699, 0.9443, 0.7711], ["O", 0.1382, 0.2112, 0.9199], ["O", 0.1181, 0.8812, 0.7517], ["Y", 0.7321, 0.2764, 0.7993], ["O", 0.5001, 0.8007, 0.9084], ["O", 0.8493, 0.2054, 0.6414], ["O", 0.8148, 0.625, 0.6385], ["O", 0.6343, 0.6147, 0.9326], ["O", 0.4517, 0.7123, 0.8358], ["B", 0.7132, 0.7128, 0.9522], ["Y", 0.5718, 0.3909, 0.7162], ["Y", 0.0381, 0.9449, 0.7988], ["O", 0.6467, 0.3343, 0.96], ["O", 0.5663, 0.7121, 0.7708], ["O", 0.5743, 0.9482, 0.7335], ["Y", 0.6801, 0.9944, 0.9342]]}, "structure_after_r2scan": {"lattice_angstrom": [[9.567, 5.524, 0.0], [-9.567, 5.524, 0.0], [0.0, 0.0, 46.523]], "sites_fractional": [["Ga", 0.9977, 0.4932, 0.6038], ["Ga", 0.164, 0.8317, 0.6071], ["Ga", 0.9922, 0.9914, 0.6057], ["Ga", 0.1651, 0.3281, 0.6066], ["Ga", 0.3266, 0.6621, 0.6055], ["Ga", 0.3352, 0.168, 0.601], ["Ga", 0.4975, 0.4946, 0.6004], ["Ga", 0.663, 0.8321, 0.6059], ["Ga", 0.4979, 0.9971, 0.5957], ["Ga", 0.6681, 0.3358, 0.6022], ["Ga", 0.8329, 0.6593, 0.6003], ["Ga", 0.8373, 0.1685, 0.6027], ["N", 0.1625, 0.6653, 0.5909], ["N", 0.3301, 0.9972, 0.5895], ["N", 0.1626, 0.1604, 0.5906], ["N", 0.3297, 0.4976, 0.5901], ["N", 0.4948, 0.8279, 0.5899], ["N", 0.5019, 0.3311, 0.5871], ["N", 0.6651, 0.6657, 0.5897], ["N", 0.8284, 0.9977, 0.59], ["N", 0.6663, 0.166, 0.5898], ["N", 0.8358, 0.4949, 0.5875], ["N", 0.9999, 0.8304, 0.59], ["N", 0.0041, 0.3323, 0.589], ["Ga", 0.1657, 0.6667, 0.5486], ["Ga", 0.3305, 0.999, 0.5468], ["Ga", 0.1647, 0.1662, 0.5483], ["Ga", 0.3313, 0.4991, 0.5481], ["Ga", 0.4994, 0.8299, 0.5472], ["Ga", 0.5006, 0.3334, 0.5462], ["Ga", 0.6666, 0.6672, 0.5476], ["Ga", 0.833, 0.9994, 0.5481], ["Ga", 0.6687, 0.1686, 0.5468], ["Ga", 0.8346, 0.4995, 0.5466], ["Ga", 0.001, 0.834, 0.548], ["Ga", 0.0018, 0.3341, 0.5476], ["N", 0.0, 0.5, 0.5335], ["N", 0.1667, 0.8333, 0.5335], ["N", 0.0, 0.0, 0.5335], ["N", 0.1667, 0.3333, 0.5335], ["N", 0.3333, 0.6667, 0.5335], ["N", 0.3333, 0.1667, 0.5335], ["N", 0.5, 0.5, 0.5335], ["N", 0.6667, 0.8333, 0.5335], ["N", 0.5, 0.0, 0.5335], ["N", 0.6667, 0.3333, 0.5335], ["N", 0.8333, 0.6667, 0.5335], ["N", 0.8333, 0.1667, 0.5335], ["Ga", 0.0, 0.5, 0.4914], ["Ga", 0.1667, 0.8333, 0.4914], ["Ga", 0.0, 0.0, 0.4914], ["Ga", 0.1667, 0.3333, 0.4914], ["Ga", 0.3333, 0.6667, 0.4914], ["Ga", 0.3333, 0.1667, 0.4914], ["Ga", 0.5, 0.5, 0.4914], ["Ga", 0.6667, 0.8333, 0.4914], ["Ga", 0.5, 0.0, 0.4914], ["Ga", 0.6667, 0.3333, 0.4914], ["Ga", 0.8333, 0.6667, 0.4914], ["Ga", 0.8333, 0.1667, 0.4914], ["N", 0.1667, 0.6667, 0.4777], ["N", 0.3333, 1.0, 0.4777], ["N", 0.1667, 0.1667, 0.4777], ["N", 0.3333, 0.5, 0.4777], ["N", 0.5, 0.8333, 0.4777], ["N", 0.5, 0.3333, 0.4777], ["N", 0.6667, 0.6667, 0.4777], ["N", 0.8333, 1.0, 0.4777], ["N", 0.6667, 0.1667, 0.4777], ["N", 0.8333, 0.5, 0.4777], ["N", 0.0, 0.8333, 0.4777], ["N", 1.0, 0.3333, 0.4777], ["Ga", 0.1667, 0.6667, 0.4356], ["Ga", 0.3333, 1.0, 0.4356], ["Ga", 0.1667, 0.1667, 0.4356], ["Ga", 0.3333, 0.5, 0.4356], ["Ga", 0.5, 0.8333, 0.4356], ["Ga", 0.5, 0.3333, 0.4356], ["Ga", 0.6667, 0.6667, 0.4356], ["Ga", 0.8333, 1.0, 0.4356], ["Ga", 0.6667, 0.1667, 0.4356], ["Ga", 0.8333, 0.5, 0.4356], ["Ga", 0.0, 0.8333, 0.4356], ["Ga", 1.0, 0.3333, 0.4356], ["N", 0.0, 0.5, 0.4219], ["N", 0.1667, 0.8333, 0.4219], ["N", 0.0, 0.0, 0.4219], ["N", 0.1667, 0.3333, 0.4219], ["N", 0.3333, 0.6667, 0.4219], ["N", 0.3333, 0.1667, 0.4219], ["N", 0.5, 0.5, 0.4219], ["N", 0.6667, 0.8333, 0.4219], ["N", 0.5, 0.0, 0.4219], ["N", 0.6667, 0.3333, 0.4219], ["N", 0.8333, 0.6667, 0.4219], ["N", 0.8333, 0.1667, 0.4219], ["Ga", 0.0, 0.5, 0.3798], ["Ga", 0.1667, 0.8333, 0.3798], ["Ga", 0.0, 0.0, 0.3798], ["Ga", 0.1667, 0.3333, 0.3798], ["Ga", 0.3333, 0.6667, 0.3798], ["Ga", 0.3333, 0.1667, 0.3798], ["Ga", 0.5, 0.5, 0.3798], ["Ga", 0.6667, 0.8333, 0.3798], ["Ga", 0.5, 0.0, 0.3798], ["Ga", 0.6667, 0.3333, 0.3798], ["Ga", 0.8333, 0.6667, 0.3798], ["Ga", 0.8333, 0.1667, 0.3798], ["N", 0.1667, 0.6667, 0.366], ["N", 0.3333, 1.0, 0.366], ["N", 0.1667, 0.1667, 0.366], ["N", 0.3333, 0.5, 0.366], ["N", 0.5, 0.8333, 0.366], ["N", 0.5, 0.3333, 0.366], ["N", 0.6667, 0.6667, 0.366], ["N", 0.8333, 1.0, 0.366], ["N", 0.6667, 0.1667, 0.366], ["N", 0.8333, 0.5, 0.366], ["N", 0.0, 0.8333, 0.366], ["N", 1.0, 0.3333, 0.366], ["H", 0.3333, 1.0, 0.3441], ["H", 0.1667, 0.1667, 0.3441], ["H", 0.3333, 0.5, 0.3441], ["H", 0.5, 0.8333, 0.3441], ["H", 0.6667, 0.6667, 0.3441], ["H", 0.6667, 0.1667, 0.3441], ["H", 0.8333, 0.5, 0.3441], ["H", 0.0, 0.8333, 0.3441], ["H", 1.0, 0.3333, 0.3441], ["Ga", 0.9987, 0.5031, 0.9974], ["Ga", 0.1733, 0.8357, 0.9992], ["Ga", 0.007, 0.012, 0.0003], ["Ga", 0.1665, 0.3341, 0.002], ["Ga", 0.3377, 0.6697, 0.9998], ["Ga", 0.333, 0.1644, 0.9975], ["Ga", 0.501, 0.4993, 0.008], ["Ga", 0.6718, 0.8388, 0.0007], ["Ga", 0.5046, 0.0029, 0.9974], ["Ga", 0.6685, 0.335, 0.999], ["Ga", 0.841, 0.677, 0.0022], ["Ga", 0.8382, 0.1743, 0.9975], ["N", 0.1679, 0.666, 0.0132], ["N", 0.3397, 0.0027, 0.0132], ["N", 0.1734, 0.1717, 0.0148], ["N", 0.3345, 0.5014, 0.0145], ["N", 0.5055, 0.8377, 0.0134], ["N", 0.4995, 0.3315, 0.0138], ["N", 0.6681, 0.6697, 0.0146], ["N", 0.8374, 0.0058, 0.0133], ["N", 0.67, 0.1695, 0.0128], ["N", 0.8334, 0.5056, 0.0134], ["N", 0.0078, 0.8436, 0.0135], ["N", 0.0014, 0.3385, 0.0136], ["Ga", 0.1658, 0.666, 0.055], ["Ga", 0.3347, 0.0004, 0.0549], ["Ga", 0.1682, 0.1671, 0.056], ["Ga", 0.3314, 0.5003, 0.0567], ["Ga", 0.5006, 0.8349, 0.0553], ["Ga", 0.4995, 0.33, 0.0561], ["Ga", 0.6685, 0.6689, 0.057], ["Ga", 0.8345, 0.0021, 0.0553], ["Ga", 0.667, 0.1661, 0.0547], ["Ga", 0.8336, 0.4999, 0.0553], ["Ga", 0.0026, 0.8359, 0.0556], ["Ga", 0.9989, 0.334, 0.0553], ["N", 0.0, 0.5, 0.0696], ["N", 0.1667, 0.8333, 0.0696], ["N", 0.0, 0.0, 0.0696], ["N", 0.1667, 0.3333, 0.0696], ["N", 0.3333, 0.6667, 0.0696], ["N", 0.3333, 0.1667, 0.0696], ["N", 0.5, 0.5, 0.0696], ["N", 0.6667, 0.8333, 0.0696], ["N", 0.5, 0.0, 0.0696], ["N", 0.6667, 0.3333, 0.0696], ["N", 0.8333, 0.6667, 0.0696], ["N", 0.8333, 0.1667, 0.0696], ["Ga", 0.0, 0.5, 0.1117], ["Ga", 0.1667, 0.8333, 0.1117], ["Ga", 0.0, 0.0, 0.1117], ["Ga", 0.1667, 0.3333, 0.1117], ["Ga", 0.3333, 0.6667, 0.1117], ["Ga", 0.3333, 0.1667, 0.1117], ["Ga", 0.5, 0.5, 0.1117], ["Ga", 0.6667, 0.8333, 0.1117], ["Ga", 0.5, 0.0, 0.1117], ["Ga", 0.6667, 0.3333, 0.1117], ["Ga", 0.8333, 0.6667, 0.1117], ["Ga", 0.8333, 0.1667, 0.1117], ["N", 0.1667, 0.6667, 0.1254], ["N", 0.3333, 1.0, 0.1254], ["N", 0.1667, 0.1667, 0.1254], ["N", 0.3333, 0.5, 0.1254], ["N", 0.5, 0.8333, 0.1254], ["N", 0.5, 0.3333, 0.1254], ["N", 0.6667, 0.6667, 0.1254], ["N", 0.8333, 1.0, 0.1254], ["N", 0.6667, 0.1667, 0.1254], ["N", 0.8333, 0.5, 0.1254], ["N", 0.0, 0.8333, 0.1254], ["N", 1.0, 0.3333, 0.1254], ["Ga", 0.1667, 0.6667, 0.1675], ["Ga", 0.3333, 1.0, 0.1675], ["Ga", 0.1667, 0.1667, 0.1675], ["Ga", 0.3333, 0.5, 0.1675], ["Ga", 0.5, 0.8333, 0.1675], ["Ga", 0.5, 0.3333, 0.1675], ["Ga", 0.6667, 0.6667, 0.1675], ["Ga", 0.8333, 1.0, 0.1675], ["Ga", 0.6667, 0.1667, 0.1675], ["Ga", 0.8333, 0.5, 0.1675], ["Ga", 0.0, 0.8333, 0.1675], ["Ga", 1.0, 0.3333, 0.1675], ["N", 0.0, 0.5, 0.1812], ["N", 0.1667, 0.8333, 0.1812], ["N", 0.0, 0.0, 0.1812], ["N", 0.1667, 0.3333, 0.1812], ["N", 0.3333, 0.6667, 0.1812], ["N", 0.3333, 0.1667, 0.1812], ["N", 0.5, 0.5, 0.1812], ["N", 0.6667, 0.8333, 0.1812], ["N", 0.5, 0.0, 0.1812], ["N", 0.6667, 0.3333, 0.1812], ["N", 0.8333, 0.6667, 0.1812], ["N", 0.8333, 0.1667, 0.1812], ["Ga", 0.0, 0.5, 0.2233], ["Ga", 0.1667, 0.8333, 0.2233], ["Ga", 0.0, 0.0, 0.2233], ["Ga", 0.1667, 0.3333, 0.2233], ["Ga", 0.3333, 0.6667, 0.2233], ["Ga", 0.3333, 0.1667, 0.2233], ["Ga", 0.5, 0.5, 0.2233], ["Ga", 0.6667, 0.8333, 0.2233], ["Ga", 0.5, 0.0, 0.2233], ["Ga", 0.6667, 0.3333, 0.2233], ["Ga", 0.8333, 0.6667, 0.2233], ["Ga", 0.8333, 0.1667, 0.2233], ["N", 0.1667, 0.6667, 0.2371], ["N", 0.3333, 1.0, 0.2371], ["N", 0.1667, 0.1667, 0.2371], ["N", 0.3333, 0.5, 0.2371], ["N", 0.5, 0.8333, 0.2371], ["N", 0.5, 0.3333, 0.2371], ["N", 0.6667, 0.6667, 0.2371], ["N", 0.8333, 1.0, 0.2371], ["N", 0.6667, 0.1667, 0.2371], ["N", 0.8333, 0.5, 0.2371], ["N", 0.0, 0.8333, 0.2371], ["N", 1.0, 0.3333, 0.2371], ["H", 0.3333, 1.0, 0.259], ["H", 0.1667, 0.1667, 0.259], ["H", 0.3333, 0.5, 0.259], ["H", 0.5, 0.8333, 0.259], ["H", 0.6667, 0.6667, 0.259], ["H", 0.6667, 0.1667, 0.259], ["H", 0.8333, 0.5, 0.259], ["H", 0.0, 0.8333, 0.259], ["H", 1.0, 0.3333, 0.259], ["O", 0.3972, 0.3223, 0.682], ["Y", 0.4022, 0.623, 0.7422], ["Y", 0.7866, 0.5129, 0.9346], ["O", 0.5201, 0.6757, 0.6973], ["O", 0.2222, 0.1411, 0.7818], ["O", 0.495, 0.0311, 0.7872], ["O", 0.8779, 0.915, 0.7705], ["O", 0.0657, 0.9808, 0.8853], ["O", 0.1256, 0.6207, 0.8113], ["O", 0.1382, 0.0587, 0.6972], ["O", 0.2913, 0.7389, 0.7625], ["Y", 0.1974, 0.2219, 0.8723], ["O", 0.7, 0.8288, 0.9605], ["Y", 0.0904, 0.4099, 0.8011], ["O", 0.9982, 0.5946, 0.7152], ["O", 0.0406, 0.0585, 0.8389], ["O", 0.1617, 0.3217, 0.9622], ["O", 0.8129, 0.9445, 0.6957], ["O", 0.0396, 0.1943, 0.7236], ["Y", 0.2402, 0.5639, 0.8638], ["Y", 0.5847, 0.8859, 0.6907], ["O", 0.7803, 0.5469, 0.7368], ["O", 0.8368, 0.7129, 0.9626], ["O", 0.9864, 0.4661, 0.644], ["B", 0.0039, 0.6164, 0.896], ["Y", 0.3504, 0.8094, 0.8094], ["O", 0.1876, 0.8513, 0.646], ["Y", 0.5437, 0.4418, 0.8617], ["O", 0.2971, 0.9717, 0.9088], ["Y", 0.9748, 0.9359, 0.7294], ["O", 0.3232, 0.1513, 0.9586], ["O", 0.8892, 0.2148, 0.894], ["O", 0.9123, 0.4748, 0.9008], ["Y", 0.1683, 0.6806, 0.6763], ["O", 0.5824, 0.6003, 0.8248], ["O", 0.9328, 0.3147, 0.6847], ["B", 0.7312, 0.4934, 0.6531], ["Y", 0.49, 0.1674, 0.9297], ["O", 0.5798, 0.8241, 0.8206], ["O", 0.351, 0.8744, 0.695], ["O", 0.2037, 0.4248, 0.76], ["O", 0.6135, 0.363, 0.9019], ["O", 0.3573, 0.8148, 0.8586], ["O", 0.9061, 0.3672, 0.8327], ["B", 0.8876, 0.622, 0.7175], ["O", 0.9595, 0.4859, 0.9592], ["O", 0.7121, 0.4258, 0.8431], ["O", 0.8452, 0.1396, 0.7971], ["O", 0.586, 0.3371, 0.7857], ["Y", 0.9251, 0.5885, 0.834], ["O", 0.04, 0.0617, 0.9609], ["B", 0.9241, 0.3331, 0.6562], ["O", 0.0826, 0.6517, 0.8711], ["Y", 0.0133, 0.3636, 0.9283], ["Y", 0.3196, 0.798, 0.9316], ["O", 0.6374, 0.8193, 0.6445], ["O", 0.2143, 0.567, 0.9117], ["O", 0.4403, 0.1477, 0.7185], ["Y", 0.8991, 0.1507, 0.8445], ["O", 0.9631, 0.8132, 0.8477], ["O", 0.1799, 0.8312, 0.9605], ["Y", 0.3932, 0.9531, 0.7429], ["Y", 0.2441, 0.2567, 0.7439], ["Y", 0.0276, 0.3851, 0.7279], ["O", 0.379, 0.2339, 0.8502], ["Y", 0.0542, 0.6595, 0.7653], ["O", 0.2215, 0.5384, 0.7032], ["O", 0.3601, 0.6638, 0.9617], ["O", 0.6017, 0.0853, 0.9016], ["O", 0.6847, 0.365, 0.6411], ["O", 0.3744, 0.4683, 0.8832], ["O", 0.4546, 0.4411, 0.7403], ["O", 0.3079, 0.6507, 0.6448], ["O", 0.6922, 0.51, 0.6796], ["O", 0.9033, 0.7405, 0.7044], ["Y", 0.1092, 0.9424, 0.931], ["O", 0.6714, 0.1128, 0.8434], ["Y", 0.9998, 0.1374, 0.6753], ["Y", 0.3027, 0.0454, 0.6795], ["O", 0.1267, 0.3439, 0.8469], ["Y", 0.5819, 0.9136, 0.8664], ["B", 0.5151, 0.6752, 0.8213], ["O", 0.8476, 0.1779, 0.9583], ["Y", 0.4206, 0.5798, 0.9242], ["O", 0.9377, 0.4124, 0.7693], ["B", 0.4186, 0.3216, 0.6533], ["Y", 0.3947, 0.1587, 0.806], ["Y", 0.6673, 0.5657, 0.7803], ["B", 0.1239, 0.1954, 0.9484], ["O", 0.953, 0.9608, 0.6438], ["O", 0.4721, 0.4488, 0.6392], ["O", 0.8291, 0.9333, 0.8672], ["Y", 0.1943, 0.8882, 0.8652], ["O", 0.167, 0.3162, 0.646], ["Y", 0.3478, 0.5107, 0.6709], ["O", 0.0007, 0.7124, 0.9133], ["O", 0.5129, 0.9947, 0.9574], ["O", 0.3762, 0.1931, 0.6402], ["Y", 0.7799, 0.7652, 0.669], ["B", 0.9593, 0.9346, 0.8609], ["Y", 0.7405, 0.2839, 0.8754], ["O", 0.8974, 0.6697, 0.7936], ["O", 0.24, 0.9334, 0.8193], ["Y", 0.6933, 0.9286, 0.7771], ["O", 0.1466, 0.2064, 0.9198], ["O", 0.1155, 0.8747, 0.7538], ["Y", 0.7353, 0.2588, 0.8009], ["O", 0.5164, 0.7976, 0.9094], ["O", 0.8582, 0.2047, 0.6416], ["O", 0.8178, 0.6221, 0.6392], ["O", 0.6365, 0.614, 0.9347], ["O", 0.3715, 0.6139, 0.8238], ["B", 0.722, 0.721, 0.9521], ["Y", 0.5727, 0.3757, 0.7163], ["Y", 0.0383, 0.9257, 0.8004], ["O", 0.6459, 0.3333, 0.9604], ["O", 0.5757, 0.6974, 0.771], ["O", 0.5705, 0.9165, 0.7362], ["Y", 0.7007, 0.0125, 0.9308]]}, "definitions": "The barrier for holes is the channel's valence edge less the insulator's, and that for electrons is the insulator's conduction edge less the channel's. By our own rule, the glass's valence edge passes over one filled level for every 20 anions, which in oxides usually puts it 0.2 to 0.7 eV under the highest, and with nitrogen can put it further. Its conduction edge passes over up to as many empty levels that are spread over fewer than ten atoms.", "run_times": ["r²SCAN and HSE06 on the channel's crystal (4 atoms): 11 s on 16 vCPUs (Intel Xeon).", "melt, quench and vibrations of the glass with PET-MAD, 6 runs (100 atoms): 907 to 968 s each on 4 vCPUs (Intel Xeon).", "r²SCAN relaxation of the glass in the DFT code, 6 runs (100 atoms): 92 to 464 s each on 16 vCPUs (AMD EPYC, Intel Xeon).", "levels of the glass in the DFT code, once with HSE06 and twice with dielectric-dependent PBE0, 6 runs (100 atoms): 196 to 310 s each on 16 vCPUs (AMD EPYC, Intel Xeon).", "melt and quench of the insulator on the channel with PET-MAD, 10 runs (287 atoms): 517 to 1,696 s each on 16 vCPUs (AMD EPYC, Intel Xeon).", "r²SCAN relaxation of the stack in the DFT code, 10 runs (377 atoms): 477 to 1,384 s each on 16 vCPUs (Intel Xeon)."]}